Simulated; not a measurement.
{"formula": "La4AgGeN", "space_group": "Cmcm", "property": "plasma frequency and Fermi velocity", "method": {"name": "r²SCAN", "program": "The DFT code and BoltzTraP2 26.3.1", "known_error": "In our tests on 28 metals, its plasma frequencies missed the measured ones by 13% in the median and were mostly too high, most of all in the magnets Fe and FeSn, at 1.7 and 2.6 times the measured."}, "notes": ["BoltzTraP2 interpolated the bands from 1687 irreducible k-points. The sums over the Fermi surface are at 300 K, without spin–orbit coupling. The plasma frequency is Drude's, unscreened. All electrons are taken to have one mean free path λ, which isn't calculated. Correlations that make electrons heavier are left out."], "caution": "Some of these results are doubtful; see the notes after them.", "values": {"plasma_frequency_eV": 0.61, "rms_fermi_velocity_1e5_m_per_s": 2.23, "resistivity_times_mean_free_path_1e-16_ohm_m2": 328, "lowest_plasma_frequency_eV": 0.53, "highest_plasma_frequency_eV": 0.73, "resistivity_times_mean_free_path_along_best_axis_1e-16_ohm_m2": 261, "resistivity_times_mean_free_path_along_worst_axis_1e-16_ohm_m2": 378}, "structure": {"cell": {"a": 7.182, "b": 15.177, "c": 7.174}, "sites": [["La", "4c", 0, 0.0753, 0.25], ["La", "4c", 0, 0.4258, 0.25], ["La", "8d", 0.25, 0.25, 0], ["Ag", "4c", 0, 0.6163, 0.25], ["Ge", "4c", 0, 0.8743, 0.25], ["N", "4c", 0, 0.2451, 0.25]], "relaxed_in": "r²SCAN", "starting_structure": "a calculated one from the Alexandria database"}, "ground_state": {"method": "r²SCAN", "program": "dft", "energy_above_hull_meV_per_atom": 52, "magnetic_order": "none"}, "notes_on_the_results": {"notes": ["The plasma frequency is 0.73 eV along b, 0.56 along c and 0.53 along a, with a root mean square of 0.61. On their own k-mesh, these sums have 0.081 states per eV and atom at the Fermi level.", "The resistivity times λ is 261 × 10⁻¹⁶ Ω m² along b, 373 along c and 378 along a, with a harmonic mean of 328.", "In this method it has few carriers, whose number rests on a slight overlap of the bands, so these figures are only rough.", "The remaining notes are on the crystal's structure and ground state.", "The ground state's bands, in r²SCAN, touch or overlap only slightly, and that functional can close a real gap."]}, "run_times": {"this_property": ["r²SCAN single point with band energies, 10 runs (14 atoms, 128 k-points): from 15 s (bands at 42 k-points) to 82 s (bands at 320 k-points) on 16 vCPUs, summing to 8.0 min.", "BoltzTraP2, band interpolation and Boltzmann transport, 5 runs (14 atoms, 8 bands): from 3 s (42 irreducible k-points) to 15 s (1,687 irreducible k-points) on 4 vCPUs (AMD EPYC), summing to 28 s.", "Together these used 2.2 vCPU-hours."]}}